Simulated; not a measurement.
{"formula": "C12H28N6NiO6", "space_group": "P-1", "property": "refractive index and optical absorption", "method": {"name": "r²SCAN+rVV10 by independent particles, moved to HSE06's gap, without excitons, local fields, phonons or spin–orbit coupling", "program": "dft", "known_error": "We have no test on magnets, and in our tests on 54 other crystals with direct gaps over 1.2 eV, it missed the refractive index measured below the gap by 3% on average."}, "notes": ["In a magnet one shift for all transitions is crude, and those within an ion's own shell, which colour many such crystals, are missing.", "The onsets share the error of HSE06's gap. In our tests on 44 magnetic insulators of 3d metals, HSE06 missed the measured gap, mostly an edge of absorption, by 0.7 eV on average, and was usually too wide.", "Coordinates of k are in the reciprocal axes of the conventional cell.", "The remaining notes are on the crystal's structure and ground state.", "Without a U, the gap in r²SCAN+rVV10 of a compound with moments on an open d shell can be several times too narrow.", "r²SCAN+rVV10 can choose the wrong magnetic order, or give one to a crystal that really has none."], "caution": "The crystal's structure or ground state is in some doubt; see the notes after the results.", "structure": {"cell": {"a": 7.087, "b": 7.847, "c": 8.232, "alpha": 94.35, "beta": 113.47, "gamma": 99.64}, "sites": [["N", "2i", 0.1335, 0.2607, 0.2011], ["N", "2i", 0.1951, 0.1209, 0.8948], ["N", "2i", 0.2383, 0.8835, 0.1556], ["H", "2i", 0.0648, 0.4894, 0.2964], ["H", "2i", 0.0778, 0.3988, 0.9869], ["H", "2i", 0.1074, 0.1539, 0.774], ["H", "2i", 0.1538, 0.6575, 0.8765], ["H", "2i", 0.1742, 0.8577, 0.6659], ["H", "2i", 0.1641, 0.6424, 0.5763], ["H", "2i", 0.1417, 0.0343, 0.4406], ["H", "2i", 0.2874, 0.0418, 0.8775], ["H", "2i", 0.3106, 0.498, 0.1791], ["H", "2i", 0.3666, 0.1661, 0.6238], ["H", "2i", 0.3966, 0.3694, 0.9414], ["H", "2i", 0.4035, 0.3828, 0.4351], ["H", "2i", 0.4133, 0.1744, 0.3446], ["H", "2i", 0.4703, 0.2451, 0.117], ["Ni", "1a", 0, 0, 0], ["C", "2i", 0.0122, 0.6495, 0.7539], ["C", "2i", 0.0744, 0.7256, 0.6141], ["C", "2i", 0.2144, 0.3721, 0.0956], ["C", "2i", 0.2323, 0.1685, 0.4993], ["C", "2i", 0.31, 0.2499, 0.3711], ["C", "2i", 0.3355, 0.2815, 0.0146], ["O", "2i", 0.1049, 0.2699, 0.5441], ["O", "2i", 0.2284, 0.8027, 0.2773], ["O", "2i", 0.3937, 0.8847, 0.1191]], "relaxed_in": "r²SCAN+rVV10", "starting_structure": "a measured one from the Crystallography Open Database"}, "values": {"refractive_index_at_long_wavelengths": 1.63, "electronic_permittivity": 2.67, "refractive_index_at_589_nm": 1.65, "refractive_index_at_589_nm_by_polarisation": {"at 47° from b": 1.61, "at 48° from a": 1.65, "at 35° from c": 1.7}, "birefringence_at_long_wavelengths": 0.081, "birefringence_at_589_nm": 0.085, "abbe_number": 48, "onset_of_direct_absorption_at_1_per_μm_eV": 4.67, "onset_above_band_gap_eV": 1.08, "onset_of_direct_absorption_at_10_per_μm_eV": 5.06, "direct_absorption_at_589_nm_per_μm": 0, "efficiency_of_an_ideal_solar_cell_0.5_μm_thick_by_direct_absorption_percent": 0.1}, "ground_state": {"method": "r²SCAN+rVV10", "program": "dft", "energy_above_hull_meV_per_atom": 266, "magnetic_order": "ferromagnetic", "kind_of_order_is_decided_in_this_method": false}, "notes_on_the_results": {"notes": ["Every transition is moved up by 1.79 eV, which makes the least direct gap 3.76 eV, as in HSE06. The band gap in HSE06 is 3.59 eV, and without phonons nothing is absorbed between the two.", "The transition across r²SCAN+rVV10's least direct gap, at a point near k = (−0.58, 0.34, 0.14), is forbidden or nearly so: its Kane energy 2|p|²/m is under 0.01 eV. The first transition at that point whose mean Kane energy is 1 eV or more lies 2.29 eV higher.", "Direct absorption that is under 1 per μm, but can still matter in a thick piece, begins at the least direct gap of 3.76 eV.", "Some polarisation reaches 1 per μm at 3.81 eV, and each has done so by 4.90 eV. But they don't all reach it at once until 5.41 eV.", "Up to 11 eV, the mean ε₂, smoothed by 0.1 eV, has 6 peaks, of which the lowest in energy and the most prominent are 0.37 at 5.1 eV, 1.3 at 6.0 eV, 2.2 at 6.9 eV and 0.70 at 7.9 eV.", "The remaining notes are on the crystal's structure and ground state.", "The magnetic order is undecided, since the lowest states are too close to rank with confidence. The spins lie 7.1 Å or more apart and hardly couple, so they would be paramagnetic at all but the lowest temperatures.", "The gap depends on the order: in r²SCAN+rVV10 and on the same k-points, another state, with opposed spins and no net moment, has a gap that is 0.12 eV wider."]}, "run_times": {"this_property": ["HSE06 single point with band energies (53 atoms, 18 k-points, bands at 7 k-points, spin-polarised): 74 s on 16 vCPUs (Intel Xeon).", "r²SCAN+rVV10 single point with independent-particle optics (53 atoms, 120 k-points, 198 bands, k·p interpolation between the k-points, spin-polarised): 2.0 min on 16 vCPUs (Intel Xeon).", "r²SCAN+rVV10 single point with independent-particle optics (53 atoms, 120 k-points, 1 k-point for the optics, 71 empty bands, spin-polarised): 3.1 min on 16 vCPUs (Intel Xeon).", "Together these used 1.7 vCPU-hours."]}}